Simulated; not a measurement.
{"formula": "SrIrO3", "space_group": "Pnma", "property": "pair of antisites", "of": {"defect": "Ir and Sr on each other's sites", "charge": 0}, "method": {"name": "r²SCAN supercell, relaxed in a fixed cell", "program": "dft", "known_error": "It wasn't checked against measurement; in seven tests a larger cell changed it by up to 0.34 eV, and may change it by more where the two atoms aren't neighbours or leave their sites."}, "notes": ["Two nearby atoms of unlike elements, from among Ir and Sr, were exchanged in a ferromagnetic supercell of 80 atoms that repeats every 11.2 Å, and all atoms were relaxed in the fixed cell.", "The values leave out spin–orbit coupling.", "The remaining notes are on the crystal's structure and ground state.", "A real form can lie above another if it is made at high pressure or temperature. DFT can also misrank two forms, as r²SCAN puts rutile above anatase, and hcp Co above bcc.", "Without a U, r²SCAN can turn an insulating oxide or halide with moments into a metal.", "r²SCAN can give a metal moments that are too large, or that the real one lacks, and can choose the wrong order."], "caution": "The crystal's structure or ground state is in some doubt; see the notes after the results.", "structure": {"cell": {"a": 5.594, "b": 7.883, "c": 5.581}, "sites": [["Sr", "4c", 0.0381, 0.25, 0.4932], ["Ir", "4a", 0, 0, 0], ["O", "4c", 0.4874, 0.25, 0.5751], ["O", "8d", 0.208, 0.5385, 0.7078]], "relaxed_in": "r²SCAN", "starting_structure": "a calculated one from the Materials Project"}, "values": {"energy_to_exchange_two_nearby_atoms_eV": 3.48}, "ground_state": {"method": "r²SCAN", "program": "dft", "energy_above_hull_meV_per_atom": 50, "magnetic_order": "ferromagnetic"}, "notes_on_the_results": {"notes": ["The cheapest pair is Ir–Sr (3.60 Å), whose exchange takes 3.48 eV.", "The mean distance to the atoms that were nearest to each site goes from 2.02 to 2.32 Å with Sr on Ir's site (6 O, which end at 2.26 to 2.43 Å) and from 2.54 to 2.28 Å with Ir on Sr's site (6 O, which end at 2.03 to 3.23 Å). The distances that shorten by 0.4 Å or more, to under 3.6 Å, are 2 Ir–O from 2.72 to 2.03 Å, 1 Ir–O from 2.55 to 2.05 Å, 1 Ir–Sr from 3.96 to 3.55 Å, 2 Ir–O from 4.15 to 3.54 Å, 1 O–O from 3.33 to 2.75 Å, 1 O–O from 3.41 to 2.94 Å and 4 more, which may include new bonds. One O atom moves by 0.9 Å.", "The exchanged atoms' moments: Ir +0.2 μB, against +0.5 on its own site. Each is counted in a sphere whose size follows the atom's shortest bond, so part of a change can come from that.", "A learned potential (PET-OMat) gave DFT its first guesses. It also pushed the atoms around this pair to look for other minima, and the lowest that it reached in that way led DFT to the form that counts. Also relaxed: Ir–Sr (3.25 Å) from its first guess, 0.12 eV higher; Ir–Sr (3.39 Å) from its first guess, 0.41 eV higher; Ir–Sr (3.45 Å), 0.52 eV higher; Ir–Sr (3.39 Å) from a pushed guess, 0.54 eV higher; Ir–Sr (3.25 Å) from a pushed guess, 0.68 eV higher; Ir–Sr (3.60 Å) from its first guess, 0.70 eV higher. Part of that comparison is only on the relaxation's coarser k-points.", "The remaining notes are on the crystal's structure and ground state.", "The crystal lies 50 meV per atom above another structure of this formula, one built by analogy with a form of CaIrO₃, in space group Cmcm.", "The moments vanish in a run with spin–orbit coupling, so the magnetic order that is given may exist only without it."]}, "run_times": {"this_property": ["The learned potential PET-OMat, relaxations of a supercell with an antisite pair (80 atoms, 4 defect positions): 81 s on 16 vCPUs (AMD EPYC).", "r²SCAN relaxation in a fixed cell, 8 runs (80 atoms, 16 k-points, spin-polarised): from 2.6 min (5 steps) to 3.8 min (7 steps) on 16 vCPUs (AMD EPYC), summing to 25 min.", "r²SCAN single point, 14 runs (80 atoms, 16 k-points, spin-polarised): 94 s to 5.0 min each on 16 vCPUs (AMD EPYC), summing to 34 min.", "r²SCAN single point, 2 runs (20 atoms, spin-polarised): 22 s (64 k-points) and 1.7 min (576 k-points) on 4 vCPUs.", "r²SCAN single point, 2 runs (80 atoms, 144 k-points, spin-polarised): 8.3 to 9.4 min each on 32 vCPUs (AMD EPYC).", "Together these used 26 vCPU-hours.", "Its runs, timed or not, include those on the perfect crystal."]}}